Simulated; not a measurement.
{"material": "P6₃/m Nb₃S₄(10-10) on P4₁2₁2 Ti₅Si₄(001)", "family": "joints between two conductors", "design": {"substrate": "Ti5Si4", "film": "Nb3S4", "fit": 1}, "method": "One abrupt interface between two stoichiometric slabs in vacuum, at 0 K, with the film strained to the substrate. Indices are on the axes of each space group's standard setting. Each crystal was relaxed beforehand in r²SCAN+rVV10 in VASP. The learned potential PET-MAD ranked its faces and endings, and with D3 chose the arrangement, and but for magnetic metals and some other magnets set the film's thinning and inner displacements and each slab's far face, which DFT holds as they are. r²SCAN+rVV10 in our DFT code (PAW, 480 eV, dipole correction) relaxed up to 6 Å on each side of the interface, and the same atoms of each slab alone, for up to three pairs of endings. The values are those of the pair with the highest work of separation less the cost of its two cuts, which is the potential's less what the bare slabs gain in DFT.", "check_against_measurements": {"summary": "The works were compared with published values for 30 pairs. The 6 pairs of solid elements, whose values rest on estimated surface energies, were 0.27 J/m² off (root mean square), but the 24 of a metal on a carbide, nitride or boride, mostly measured as liquid drops and then raised by 28% (the median by which the solid metals' calculated surface energies exceed their liquids' measured surface tensions), were 1.3 J/m² too high on average, and their differences hardly beat predicting none (1.15 against 1.26 J/m²). The work functions of 41 faces, nearly all of elements, were 0.31 eV off, and 0.11 eV too low on average. Works between other compounds, and the distance, are unchecked. About a fifth of the library was added after this comparison: most of its magnets, ordered alloys and semimetals, every crystal of over 24 atoms, and those with Pr, Nd or a noble gas.", "properties": {"work of separation": {"bar": "missed, with an error in a change of 1.18 J/m², against a bar of 0.45 and 1.44 for predicting no change", "least_change_taken_as_resolved": "1.45 J/m²"}, "contact potential": {"bar": "missed, with an error in a change of 0.41 eV, against a bar of 0.30 and 0.82 for predicting no change", "least_change_taken_as_resolved": "0.45 eV"}}}, "warnings": ["Only those faces of Ti₅Si₄ that have small cells were tried, so it may have one of lower energy.", "Nothing tests how far the two crystals would react in time, or whether this interface could be grown. Other faces, endings or oxygen contents can give very different values."], "caution": "Some of these results are doubtful; see the notes after them.", "substrate": {"formula": "Ti5Si4", "space_group": "P4_12_12", "lattice_lengths_A": [6.679, 6.679, 12.144], "face": "(001)", "cells_in_the_ending": 1, "outer_planes_before_relaxing": "Ti, Ti at 0.4 Å, Si₂ at 0.9 Å, Ti₂ at 1.5 Å", "on_the_relaxed_bare_face": "each element's outermost atom lies at a depth of 0.0 Å for Ti and 0.4 Å for Si", "bare_work_function_eV": 3.6}, "film": {"formula": "Nb3S4", "space_group": "P6_3/m", "lattice_lengths_A": [9.586, 9.586, 3.385], "face": "(10-10)", "cells_in_the_ending": 1, "outer_planes_before_relaxing": "Nb, S at 0.5 Å, S at 1.4 Å, Nb at 1.9 Å", "on_the_relaxed_bare_face": "each element's outermost atom lies at a depth of 0.0 Å for Nb and 0.2 Å for S", "note": "The lattice lengths are the unstrained crystal's, and the bare levels the strained film's.", "bare_work_function_eV": 3.63}, "fit": "4 cells of Nb₃S₄(10-10) on 3 of Ti₅Si₄(001), with [0001] along [100], in 133.8 Å² and 220 atoms; the film is strained by +4.5% and −1.3% in the plane and −0.5% along its normal", "values": {"work_of_separation_J_per_m2": 1.94, "shortest_distance_across_A": 2.33, "contact_potential_eV": 0.04}, "standard_errors": {}, "definitions": {"work_of_separation_J_per_m2": "The energy to part the interface into two relaxed slabs, with the film still strained.", "shortest_distance_across_A": "The shortest distance between an atom of the substrate and one of the film.", "contact_potential_eV": "The film's work function less the substrate's, on the bare faces that join."}, "search": ["the learned potential PET-MAD, with D3's dispersion, relaxed 96 placings of 6 pairs of endings, and has a work of separation of 2.29 J/m² for this one", "Ti₅Si₄ ends, before relaxing and in one cell of its face, in Ti, Ti at 0.4 Å, Si₂ at 0.9 Å, Ti₂ at 1.5 Å", "Nb₃S₄ ends, before relaxing and in one cell of its face, in Nb, S at 0.5 Å, S at 1.4 Å, Nb at 1.9 Å"], "other_endings": ["in the same DFT with Ti₅Si₄ ending in Ti, Si₂ at 0.5 Å, Ti₂ at 1.1 Å, Si₂ at 1.8 Å, which ranks 0.12 J/m² behind: contact potential −0.77 eV and work of separation 1.82 J/m², with a bare work function of 4.41 eV for Ti₅Si₄ and S–Si nearest across (its joined cell's furthest atom, of Si, moved 0.81 Å)", "in the same DFT with Nb₃S₄ ending in S, S₂ at 0.4 Å, Nb at 0.7 Å, Nb₂ at 1.8 Å, which ranks 0.21 J/m² behind: contact potential +1.52 eV and work of separation 1.71 J/m², with a bare work function of 5.12 eV for Nb₃S₄ and S–Ti nearest across (its joined cell's furthest atom, of Ti, moved 0.45 Å)"], "bonding": "shortest distance across 2.33 Å (S–Ti, the film's atom first); contacts within 1.17 times their covalent radii and 0.7 Å of both atoms' shortest: S–Ti 7.5 per nm² at 2.33–3.05 Å, Nb–Si 4.5 per nm² at 2.46–3.08 Å, Nb–Ti 7.5 per nm² at 2.59–3.20 Å", "structure": {"cell_A": [[6.679, 0.0, 0.0], [0.0, 20.036, 0.0], [0.0, 0.0, 40.96]], "symbols": "Ti Si Si Ti Ti Si Si Ti Ti Ti Si Si Ti Ti Si Si Ti Ti Ti Si Si Ti Ti Si Si Ti Ti Ti Si Si Ti Ti Si Si Ti Ti Ti Si Si Ti Ti Si Si Ti Ti Ti Si Si Ti Ti Si Si Ti Ti Ti Si Si Ti Ti Si Si Ti Ti Ti Si Si Ti Ti Si Si Ti Ti Ti Si Si Ti Ti Si Si Ti Ti Ti Si Si Ti Ti Si Si Ti Ti Ti Si Si Ti Ti Si Si Ti Ti Ti Si Si Ti Ti Si Si Ti Ti S S S Nb Nb Nb Nb S S S Nb S S Nb S S S Nb Nb Nb Nb S S S Nb S S Nb S S S Nb Nb Nb Nb S S S Nb S S Nb S S S Nb Nb Nb Nb S S S Nb S S Nb S S S Nb Nb Nb Nb S S S Nb S S Nb S S S Nb Nb Nb Nb S S S Nb S S Nb S S S Nb Nb Nb Nb S S S Nb S S Nb S S S Nb Nb Nb Nb S S S Nb S S Nb", "substrate_atoms": 108, "positions_from_the_learned_potential_A": [[3.33, 1.01, 6.81], [5.16, 2.88, 6.72], [1.51, 5.89, 7.1], [6.63, 1.05, 7.57], [3.36, 4.35, 7.63], [1.94, 2.44, 8.28], [4.74, 6.33, 8.35], [6.65, 4.37, 8.62], [4.48, 2.19, 9.14], [2.34, 0.05, 9.58], [0.28, 2.02, 9.9], [4.31, 4.7, 10.04], [2.36, 3.32, 10.64], [5.69, 0.03, 10.69], [0.94, 5.3, 11.21], [3.65, 1.34, 11.41], [5.65, 3.32, 11.77], [1.14, 1.14, 12.16], [3.32, 5.65, 12.55], [1.31, 3.62, 12.9], [5.33, 0.95, 13.12], [0.01, 5.68, 13.66], [3.35, 2.37, 13.67], [4.73, 4.29, 14.34], [2.06, 0.26, 14.4], [0.08, 2.32, 14.82], [2.16, 4.45, 15.08], [4.43, 6.75, 15.46], [6.38, 4.71, 16.14], [2.54, 1.9, 16.0], [4.4, 3.33, 16.83], [0.97, 6.68, 16.94], [5.94, 1.47, 17.5], [3.03, 5.33, 17.12], [1.33, 3.26, 17.57], [4.72, 6.69, 18.26], [3.33, 7.69, 6.81], [5.16, 9.55, 6.72], [1.51, 12.57, 7.1], [6.63, 7.73, 7.57], [3.36, 11.03, 7.63], [1.94, 9.12, 8.28], [4.74, 13.01, 8.35], [6.65, 11.05, 8.62], [4.48, 8.86, 9.14], [2.34, 6.73, 9.58], [0.28, 8.7, 9.9], [4.31, 11.38, 10.04], [2.36, 10.0, 10.64], [5.69, 6.71, 10.69], [0.94, 11.98, 11.21], [3.65, 8.02, 11.41], [5.65, 10.0, 11.77], [1.14, 7.82, 12.16], [3.32, 12.32, 12.55], [1.36, 10.35, 12.9], [5.31, 7.64, 13.07], [0.0, 12.37, 13.61], [3.29, 9.02, 13.71], [4.68, 10.97, 14.25], [1.97, 6.98, 14.46], [0.05, 9.08, 14.64], [2.16, 11.18, 15.22], [4.32, 13.3, 15.57], [6.3, 11.46, 15.96], [2.34, 8.67, 16.1], [4.29, 10.1, 16.68], [1.02, 13.35, 16.84], [5.93, 8.4, 16.93], [2.99, 12.01, 17.62], [1.0, 10.21, 17.58], [5.4, 12.35, 18.26], [3.33, 14.37, 6.81], [5.16, 16.23, 6.72], [1.51, 19.25, 7.1], [6.63, 14.4, 7.57], [3.36, 17.71, 7.63], [1.94, 15.8, 8.28], [4.74, 19.69, 8.35], [6.65, 17.73, 8.62], [4.48, 15.54, 9.14], [2.34, 13.41, 9.58], [0.28, 15.38, 9.9], [4.31, 18.06, 10.04], [2.36, 16.68, 10.64], [5.69, 13.39, 10.69], [0.94, 18.66, 11.21], [3.65, 14.7, 11.41], [5.65, 16.68, 11.77], [1.14, 14.5, 12.16], [3.32, 19.0, 12.55], [1.34, 17.01, 12.94], [5.3, 14.31, 13.11], [0.04, 19.04, 13.66], [3.32, 15.72, 13.71], [4.72, 17.66, 14.31], [1.98, 13.66, 14.43], [0.04, 15.7, 14.78], [2.21, 17.83, 15.25], [4.49, 0.01, 15.65], [6.36, 18.06, 16.04], [2.44, 15.29, 16.08], [4.32, 16.75, 16.78], [1.03, 20.01, 16.74], [5.7, 14.74, 17.09], [3.06, 18.85, 17.48], [1.11, 16.7, 17.67], [5.51, 18.88, 18.3], [3.28, 12.09, 34.24], [1.61, 15.16, 33.91], [1.61, 18.76, 33.76], [3.28, 16.99, 33.33], [1.61, 11.41, 32.61], [3.28, 13.77, 32.46], [1.61, 18.08, 31.35], [3.28, 16.24, 31.05], [3.28, 0.06, 31.13], [1.61, 13.06, 30.79], [1.61, 10.87, 29.28], [1.61, 18.43, 28.82], [3.28, 11.99, 27.87], [3.28, 19.56, 27.4], [3.28, 17.31, 25.99], [1.61, 10.23, 25.55], [1.61, 14.08, 25.48], [3.28, 12.26, 25.27], [1.62, 16.59, 24.33], [3.29, 18.9, 24.09], [1.66, 13.2, 23.17], [3.29, 11.37, 22.94], [3.29, 15.21, 22.88], [1.65, 18.17, 22.43], [1.89, 16.03, 20.96], [1.79, 13.57, 20.53], [3.45, 16.94, 19.22], [3.39, 14.46, 18.69], [3.28, 2.07, 34.24], [1.61, 5.14, 33.91], [1.61, 8.74, 33.76], [3.28, 6.98, 33.33], [1.61, 1.39, 32.61], [3.28, 3.76, 32.46], [1.61, 8.06, 31.35], [3.28, 6.23, 31.05], [3.28, 10.08, 31.13], [1.61, 3.04, 30.79], [1.61, 0.85, 29.28], [1.61, 8.42, 28.82], [3.28, 1.97, 27.87], [3.28, 9.54, 27.4], [3.28, 7.3, 25.99], [1.61, 0.21, 25.55], [1.61, 4.06, 25.48], [3.28, 2.24, 25.27], [1.61, 6.56, 24.36], [3.28, 8.86, 24.07], [1.56, 3.14, 23.17], [3.25, 1.35, 22.95], [3.26, 5.18, 22.89], [1.57, 8.13, 22.46], [1.41, 5.84, 21.19], [1.39, 3.35, 20.52], [3.2, 7.02, 19.97], [3.18, 4.57, 19.45], [6.62, 12.09, 34.24], [4.95, 15.16, 33.91], [4.95, 18.76, 33.76], [6.62, 16.99, 33.33], [4.95, 11.41, 32.61], [6.62, 13.77, 32.46], [4.95, 18.08, 31.35], [6.62, 16.24, 31.05], [6.62, 0.06, 31.13], [4.95, 13.06, 30.79], [4.95, 10.87, 29.28], [4.95, 18.43, 28.82], [6.62, 11.99, 27.87], [6.62, 19.56, 27.4], [6.62, 17.31, 25.99], [4.95, 10.23, 25.55], [4.95, 14.08, 25.48], [6.62, 12.26, 25.27], [4.96, 16.58, 24.33], [6.62, 18.88, 24.06], [4.94, 13.2, 23.16], [6.63, 11.42, 22.93], [6.65, 15.25, 22.78], [4.93, 18.16, 22.41], [4.82, 15.92, 21.04], [4.94, 13.4, 20.47], [6.64, 17.12, 19.75], [0.04, 14.66, 19.37], [6.62, 2.07, 34.24], [4.95, 5.14, 33.91], [4.95, 8.74, 33.76], [6.62, 6.98, 33.33], [4.95, 1.39, 32.61], [6.62, 3.76, 32.46], [4.95, 8.06, 31.35], [6.62, 6.23, 31.05], [6.62, 10.08, 31.13], [4.95, 3.04, 30.79], [4.95, 0.85, 29.28], [4.95, 8.42, 28.82], [6.62, 1.97, 27.87], [6.62, 9.54, 27.4], [6.62, 7.3, 25.99], [4.95, 0.21, 25.55], [4.95, 4.06, 25.48], [6.62, 2.24, 25.27], [4.94, 6.56, 24.37], [6.61, 8.88, 24.1], [4.94, 3.13, 23.2], [6.6, 1.32, 22.96], [6.58, 5.14, 22.99], [4.98, 8.13, 22.45], [5.04, 5.88, 21.15], [4.86, 3.36, 20.65], [0.06, 6.93, 19.49], [6.38, 4.5, 19.15]], "relaxed_positions_A": [[3.33, 1.01, 6.81], [5.16, 2.88, 6.72], [1.51, 5.89, 7.1], [6.63, 1.05, 7.57], [3.36, 4.35, 7.63], [1.94, 2.44, 8.28], [4.74, 6.33, 8.35], [6.65, 4.37, 8.62], [4.48, 2.19, 9.14], [2.34, 0.05, 9.58], [0.28, 2.02, 9.9], [4.31, 4.7, 10.04], [2.36, 3.32, 10.64], [5.69, 0.03, 10.69], [0.94, 5.3, 11.21], [3.65, 1.34, 11.41], [5.65, 3.32, 11.77], [1.14, 1.14, 12.16], [3.32, 5.65, 12.55], [1.31, 3.63, 12.9], [5.33, 0.95, 13.12], [0.01, 5.67, 13.67], [3.34, 2.36, 13.68], [4.72, 4.28, 14.34], [2.05, 0.27, 14.41], [0.09, 2.33, 14.8], [2.16, 4.44, 15.1], [4.42, 6.74, 15.49], [6.36, 4.73, 16.14], [2.53, 1.9, 16.01], [4.42, 3.29, 16.83], [1.0, 6.67, 16.98], [5.95, 1.46, 17.57], [3.04, 5.28, 17.14], [1.31, 3.28, 17.57], [4.74, 6.66, 18.27], [3.33, 7.69, 6.81], [5.16, 9.55, 6.72], [1.51, 12.57, 7.1], [6.63, 7.73, 7.57], [3.36, 11.03, 7.63], [1.94, 9.12, 8.28], [4.74, 13.01, 8.35], [6.65, 11.05, 8.62], [4.48, 8.86, 9.14], [2.34, 6.73, 9.58], [0.28, 8.7, 9.9], [4.31, 11.38, 10.04], [2.36, 10.0, 10.64], [5.69, 6.71, 10.69], [0.94, 11.98, 11.21], [3.65, 8.02, 11.41], [5.65, 10.0, 11.77], [1.14, 7.82, 12.16], [3.32, 12.32, 12.55], [1.37, 10.37, 12.91], [5.3, 7.63, 13.08], [-0.0, 12.36, 13.62], [3.29, 9.01, 13.72], [4.67, 10.98, 14.27], [1.96, 6.97, 14.47], [0.03, 9.11, 14.63], [2.14, 11.18, 15.23], [4.31, 13.3, 15.58], [6.25, 11.48, 15.98], [2.31, 8.67, 16.09], [4.26, 10.1, 16.69], [1.02, 13.33, 16.83], [5.92, 8.38, 16.9], [2.94, 11.98, 17.68], [0.96, 10.2, 17.58], [5.38, 12.36, 18.28], [3.33, 14.37, 6.81], [5.16, 16.23, 6.72], [1.51, 19.25, 7.1], [6.63, 14.4, 7.57], [3.36, 17.71, 7.63], [1.94, 15.8, 8.28], [4.74, 19.69, 8.35], [6.65, 17.73, 8.62], [4.48, 15.54, 9.14], [2.34, 13.41, 9.58], [0.28, 15.38, 9.9], [4.31, 18.06, 10.04], [2.36, 16.68, 10.64], [5.69, 13.39, 10.69], [0.94, 18.66, 11.21], [3.65, 14.7, 11.41], [5.65, 16.68, 11.77], [1.14, 14.5, 12.16], [3.32, 19.0, 12.55], [1.34, 17.02, 12.95], [5.3, 14.32, 13.11], [0.04, 19.04, 13.69], [3.31, 15.71, 13.72], [4.7, 17.67, 14.33], [1.98, 13.65, 14.43], [0.04, 15.71, 14.8], [2.2, 17.83, 15.27], [4.5, -0.01, 15.69], [6.35, 18.05, 16.06], [2.44, 15.28, 16.09], [4.31, 16.75, 16.79], [1.03, 19.98, 16.74], [5.71, 14.76, 17.1], [3.04, 18.86, 17.58], [1.1, 16.7, 17.68], [5.54, 18.92, 18.34], [3.27, 12.08, 34.3], [1.6, 15.15, 33.98], [1.6, 18.75, 33.82], [3.27, 16.99, 33.39], [1.6, 11.4, 32.68], [3.27, 13.76, 32.52], [1.6, 18.07, 31.41], [3.27, 16.24, 31.11], [3.27, 0.05, 31.19], [1.6, 13.05, 30.85], [1.6, 10.86, 29.34], [1.6, 18.42, 28.88], [3.27, 11.98, 27.93], [3.27, 19.55, 27.47], [3.27, 17.3, 26.05], [1.6, 10.22, 25.61], [1.6, 14.07, 25.54], [3.27, 12.25, 25.33], [1.6, 16.59, 24.4], [3.28, 18.89, 24.15], [1.66, 13.2, 23.23], [3.28, 11.37, 23.0], [3.28, 15.22, 22.93], [1.64, 18.2, 22.48], [1.87, 16.07, 21.02], [1.8, 13.61, 20.56], [3.41, 16.91, 19.19], [3.38, 14.44, 18.68], [3.27, 2.06, 34.3], [1.6, 5.13, 33.98], [1.6, 8.73, 33.82], [3.27, 6.97, 33.39], [1.6, 1.38, 32.68], [3.27, 3.75, 32.52], [1.6, 8.05, 31.41], [3.27, 6.22, 31.11], [3.27, 10.07, 31.19], [1.6, 3.03, 30.85], [1.6, 0.84, 29.34], [1.6, 8.41, 28.88], [3.27, 1.97, 27.93], [3.27, 9.53, 27.47], [3.27, 7.29, 26.05], [1.6, 0.2, 25.61], [1.6, 4.05, 25.54], [3.27, 2.23, 25.33], [1.59, 6.54, 24.43], [3.27, 8.86, 24.14], [1.57, 3.13, 23.24], [3.25, 1.34, 23.0], [3.26, 5.19, 22.94], [1.57, 8.14, 22.53], [1.41, 5.87, 21.21], [1.42, 3.36, 20.55], [3.22, 7.02, 20.0], [3.2, 4.57, 19.48], [6.61, 12.08, 34.3], [4.94, 15.15, 33.98], [4.94, 18.75, 33.82], [6.61, 16.99, 33.39], [4.94, 11.4, 32.68], [6.61, 13.76, 32.52], [4.94, 18.07, 31.41], [6.61, 16.24, 31.11], [6.61, 0.05, 31.19], [4.94, 13.05, 30.85], [4.94, 10.86, 29.34], [4.94, 18.42, 28.88], [6.61, 11.98, 27.93], [6.61, 19.55, 27.47], [6.61, 17.3, 26.05], [4.94, 10.22, 25.61], [4.94, 14.07, 25.54], [6.61, 12.25, 25.33], [4.95, 16.58, 24.4], [6.61, 18.88, 24.12], [4.91, 13.19, 23.23], [6.62, 11.42, 22.97], [6.63, 15.26, 22.82], [4.91, 18.17, 22.47], [4.8, 15.97, 21.08], [4.91, 13.45, 20.5], [6.62, 17.13, 19.78], [0.03, 14.65, 19.4], [6.61, 2.06, 34.3], [4.94, 5.13, 33.98], [4.94, 8.73, 33.82], [6.61, 6.97, 33.39], [4.94, 1.38, 32.68], [6.61, 3.75, 32.52], [4.94, 8.05, 31.41], [6.61, 6.22, 31.11], [6.61, 10.07, 31.19], [4.94, 3.03, 30.85], [4.94, 0.84, 29.34], [4.94, 8.41, 28.88], [6.61, 1.97, 27.93], [6.61, 9.53, 27.47], [6.61, 7.29, 26.05], [4.94, 0.2, 25.61], [4.94, 4.05, 25.54], [6.61, 2.23, 25.33], [4.94, 6.55, 24.44], [6.6, 8.87, 24.17], [4.93, 3.13, 23.26], [6.59, 1.33, 23.01], [6.59, 5.13, 23.02], [4.97, 8.14, 22.51], [5.06, 5.88, 21.2], [4.86, 3.36, 20.7], [0.04, 6.98, 19.57], [6.41, 4.51, 19.21]], "largest_force_eV_per_A": 0.031}, "notes_on_the_results": {"warnings": ["The joined cell has rearranged, moving an atom of Ti in Ti₅Si₄ by 1.4 Å, and another search could end elsewhere."]}, "run_times": ["structure search with the learned potential PET-MAD and D3 (220 atoms): 626 s on 16 vCPUs (AMD EPYC).", "r²SCAN+rVV10 relaxation of a slab in our DFT code, 7 runs (108 to 220 atoms): 166 to 2,070 s each on 16 vCPUs (AMD EPYC, Intel Xeon).", "r²SCAN+rVV10 single point of a slab in our DFT code, 3 runs (220 atoms): 219 to 291 s each on 60 vCPUs (AMD EPYC).", "r²SCAN+rVV10 single point of a slab in our DFT code, 4 runs (108 to 112 atoms): 89 to 218 s each on 16 vCPUs (Intel Xeon)."]}